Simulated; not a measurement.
{"formula": "ScAl3N4", "space_group": "Cm", "property": "lattice thermal conductivity", "of": {"temperature_K": 600}, "method": {"name": "the phonons' Boltzmann equation with three-phonon, four-phonon and isotope scattering, and wave-like tunnelling between branches, on forces from r²SCAN", "program": "The DFT code, phono3py 4.13 and FourPhonon 1.3, with our own scripts for the force constants", "known_error": "In our test of r²SCAN near 300 K on 44 crystals that are bonded in three dimensions, it lay typically 13% above single crystals' measured values and 50% above polycrystals', and one in ten was off by a factor of 2."}, "notes": ["The conductivity is the ordered model's. Scattering by disorder is left out, so the disordered alloy's may be several times lower, above all where it mixes unlike masses.", "The conductivity is a mean over directions, for the perfect lattice as it is at 0 K, whether or not that survives to this temperature.", "The force constants were fitted to the forces in 178 randomly displaced supercells, with Born charges found by perturbation theory with r²SCAN.", "The strongest bonds set the cubic forces' share, which says little of a loosely held atom.", "The carriers' medians are weighted by the heat that each mode carries, and that of the free path needn't be the product of the other two. These medians follow whichever modes still carry the heat, so more scattering can raise them.", "Branches are counted from the lowest at each wavevector.", "The phonons' mesh has 1,350 wavevectors, and a listed mode's share of the heat is that of all its equivalent wavevectors together. The modes nearest Γ also stand for the longer waves that the mesh misses, so their shares, and those of the lowest frequencies, depend on the mesh.", "Tunnelling between branches is in the conductivity, and is left out of the shares of the heat and of the medians. Tunnelling isn't calculated again for any figure in grains, with one isotope or without four-phonon scattering.", "The grains' walls are taken to scatter every phonon.", "Wavevectors q are in the reciprocal axes of the conventional cell.", "The remaining notes are on the crystal's structure and ground state.", "The gap in r²SCAN is typically 20 to 30% too narrow, by our tests."], "values": {"conductivity_W_per_m_K": 36, "conductivity_by_axis_W_per_m_K": {"a": 32, "b": 45, "c": 31}, "principal_conductivities_W_per_m_K": [30, 32, 45], "isotopically_pure_conductivity_W_per_m_K": 36, "conductivity_in_100_nm_grains_W_per_m_K": 23, "lattice_thermal_diffusivity_mm2_per_s": 11, "isochoric_heat_capacity_MJ_per_m3_K": 3.22, "heat_carriers": {"median_free_path_nm": 43, "median_speed_km_per_s": 5.0, "median_lifetime_ps": 8.3, "percent_of_heat_capacity_that_carries_half_the_heat": 2.3}, "frequency_below_which_heat_is_carried_cm-1": {"50%": 152, "90%": 378}, "percent_of_heat_by_frequency_cm-1": {"0 to 50": 8, "50 to 100": 21, "100 to 150": 20, "150 to 200": 14, "200 to 250": 10, "250 to 300": 9, "300 to 350": 6, "350 to 400": 4, "400 to 450": 3, "450 to 500": 3, "over 500": 3}, "percent_of_heat_by_branch": {"1": 19, "2": 26, "3": 23, "4": 5, "5": 4, "6": 4, "7 to 24": 19}, "modes_that_carry_the_most_heat": [{"branch": 3, "at": "q = (0, 1/15, 0)", "equivalent_wavevectors": 2, "frequency_cm-1": 72, "speed_km_per_s": 9.9, "lifetime_ps": 59, "percent_of_heat": 2.2}, {"branch": 3, "at": "q = (1/5, 0, −1/9)", "equivalent_wavevectors": 2, "frequency_cm-1": 72, "speed_km_per_s": 9.9, "lifetime_ps": 47, "percent_of_heat": 1.7}, {"branch": 3, "at": "q = (1/5, 1/15, 0)", "equivalent_wavevectors": 4, "frequency_cm-1": 92, "speed_km_per_s": 9.6, "lifetime_ps": 28, "percent_of_heat": 1.6}, {"branch": 3, "at": "q = (1/5, 1/15, −1/9)", "equivalent_wavevectors": 4, "frequency_cm-1": 99, "speed_km_per_s": 9.6, "lifetime_ps": 24, "percent_of_heat": 1.4}, {"branch": 3, "at": "q = (0, 1/15, 1/9)", "equivalent_wavevectors": 4, "frequency_cm-1": 100, "speed_km_per_s": 9.5, "lifetime_ps": 23, "percent_of_heat": 1.3}, {"branch": 3, "at": "q = (0, 0, 1/9)", "equivalent_wavevectors": 2, "frequency_cm-1": 75, "speed_km_per_s": 9.9, "lifetime_ps": 34, "percent_of_heat": 1.2}, {"branch": 1, "at": "q = (1/5, 0, 0)", "equivalent_wavevectors": 2, "frequency_cm-1": 35, "speed_km_per_s": 5.3, "lifetime_ps": 120, "percent_of_heat": 1.1}, {"branch": 2, "at": "q = (0, 1/15, 1/9)", "equivalent_wavevectors": 4, "frequency_cm-1": 58, "speed_km_per_s": 5.4, "lifetime_ps": 55, "percent_of_heat": 1.0}], "heat_capacity_weighted_anharmonic_linewidth_percent_of_frequency": 0.77, "cubic_forces_at_classical_thermal_displacements_percent_of_harmonic": 18, "four_phonon_percent_of_heat_carrying_phonons_scattering": 5, "tunnelling_percent_of_conductivity": 1}, "structure": {"cell": {"a": 11.564, "b": 3.205, "c": 5.596, "beta": 118.94}, "sites": [["Sc", "2a", 0, 0, 0], ["Al", "2a", 0.2402, 0, 0.8994], ["Al", "2a", 0.4946, 0, 0.4882], ["Al", "2a", 0.7479, 0, 0.4151], ["N", "2a", 0.052, 0, 0.6956], ["N", "2a", 0.3007, 0, 0.2941], ["N", "2a", 0.5628, 0, 0.2479], ["N", "2a", 0.7946, 0, 0.7943]], "relaxed_in": "r²SCAN", "starting_structure": "an ordered model of a disordered alloy, made by putting other elements into a structure from the Materials Project or the Crystallography Open Database and relaxing it with the learned potential PET-OMat"}, "ground_state": {"method": "r²SCAN", "program": "dft", "energy_above_hull_meV_per_atom": 157, "magnetic_order": "none"}, "notes_on_the_results": {"notes": ["The direction of the lowest principal value lies 13° from the normal to a and b.", "The conductivity would be 6% higher without four-phonon scattering, and 5% lower in the relaxation-time approximation.", "Our own correction for the longest sound waves, which phono3py's mesh samples poorly, gives 9% of the conductivity.", "A separate calculation of its harmonic spectrum, by frozen waves, found no imaginary mode at its own wavevectors."]}, "run_times": {"this_property": ["Drawing of randomly displaced supercells: 2 s on 4 vCPUs (AMD EPYC).", "r²SCAN single point, 182 runs: from 4 s (24 atoms, 2×2×2 k-mesh) to 15 s (40 atoms, 12 k-points) on 4 vCPUs (AMD EPYC), summing to 26 min.", "r²SCAN DFPT permittivity and Born charges with their ground state (8 atoms, 96 k-points, further k-points of its own for the field's response): 5 s on 16 vCPUs (AMD EPYC).", "phono3py and FourPhonon, phonon Boltzmann transport with three-phonon scattering and randomly sampled four-phonon processes, after a fit of force constants to given forces (8 atoms, 1,350 three-phonon q-points): 7.9 min on 16 vCPUs (Intel Xeon).", "Together these used 3.9 vCPU-hours."]}}